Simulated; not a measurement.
{"formula": "Sc3Zn11", "space_group": "Immm", "property": "Bader charges", "method": {"name": "r²SCAN, with Bader's analysis of the density", "program": "our DFT code", "known_error": "In our tests on over 100 crystals, our DFT code's and VASP's mean charges of an element differed by 0.01 e in the median, and by about 0.3 e at most, in perchlorates, where our DFT code's match a calculation with all the electrons."}, "notes": ["Sites are numbered by element in the order of the structure's list, and are given only where an element's atoms differ by 0.05 e or more.", "A Bader charge is not an oxidation state: in a salt it's usually smaller, and in an alloy it also counts how the atoms share the space.", "Our own script averages the atoms' charges, and gives any maximum of the density on a bond between two like atoms of a non-metal or metalloid to those atoms.", "Electrons between the atoms, as in an electride, count as an atom's unless the density has a maximum there."], "structure": {"cell": {"a": 4.179, "b": 8.883, "c": 12.063}, "sites": [["Sc", "2a", 0, 0, 0], ["Sc", "4i", 0, 0, 0.29], ["Zn", "2d", 0.5, 0, 0.5], ["Zn", "4h", 0, 0.1763, 0.5], ["Zn", "8l", 0, 0.2802, 0.1379], ["Zn", "8l", 0, 0.3638, 0.3437]], "relaxed_in": "r²SCAN", "starting_structure": "a calculated one from the Open Quantum Materials Database"}, "values": {"mean_charges_e": {"Sc": 1.55, "Zn": -0.42}, "charges_of_unlike_sites_e": {"Zn1": -0.24, "Zn2": -0.23, "Zn3": -0.42, "Zn4": -0.56}, "mean_basin_volumes_Å3": {"Sc": 12.1, "Zn": 17.0}}, "ground_state": {"method": "r²SCAN", "program": "our DFT code", "energy_above_hull_meV_per_atom": 11, "magnetic_order": "none"}, "run_times": {"this_property": ["Our DFT code, r²SCAN single point with Bader charges (14 atoms, 400 k-points): 18 s on 16 vCPUs (AMD EPYC)."]}}